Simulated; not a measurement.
{"material": "amorphous As₁₂Se₈₈", "family": "selector and phase-change alloys", "design": {"base": "Se", "second": "As", "second_percent": 12, "third": null, "third_percent": 0, "fourth": null, "fourth_percent": 0}, "nominal_atomic_percent": {"As": 12.0, "Se": 88.0}, "method": "One cell of this glass, which learned potentials quenched from the melt and DFT then relaxed. One cell's values scatter about the glass's. The melts were cooled under a load, which was chosen to bring six trial glasses near their measured densities. So fast a quench leaves more disorder than a real glass has, and the composition may really crystallise or unmix. VASP then calculated the cells in r²SCAN+rVV10 at one k-point, without spin. A learned potential proposes how the ions follow a strain or a field, and directions in which it slides are pinned. That can leave one cell's modulus a fifth too high. The moduli are Voigt's averages, an upper bound. Neighbours are counted within 0.4 Å of the sum of their covalent radii but not across four-membered rings, and their means are over the atoms. The mean bond length averages each kind of bond's median. The formation energy is from the elements' crystals and molecules, with no correction. The electrons' responses are plain r²SCAN's. The spectrum is of independent electrons on a finer mesh, with the empty bands raised by HSE06's shift. Tauc's line is fitted where α is 100,000 to 400,000 per cm. The index is at 1550 nm, from that spectrum alone. The index leaves out the defects' absorption, below the Tauc gap or under 0.25 eV in r²SCAN. A nearly gapless cell's index can be a fifth from the others'.", "check_against_measurements": {"summary": "Against measurements on chalcogenide films and glasses, this method's mean error, and its root-mean-square error in a change, were: density 3% low and 4% (32 cases, and 1 with no value); Young's modulus 14% low and 20% (32 cases); index 7% high and 11% (18 cases); dielectric constant κ 4% high and 24% (8 cases, and 2 with no value); Tauc gap 22% low and 29% (27 cases). Over amorphous materials of all sorts, they were 1% high and 2% for 50 bond lengths, and 1% high and 13% for 53 coordination numbers. Between like materials the Tauc gap did no better than predicting no change. There were too few cases to judge dielectric constant κ. No formation energy or thermal conductivity was compared.", "properties": {"density": {"bar": "met", "least_change_taken_as_resolved": "10%"}, "Young's modulus": {"bar": "missed, with an error in a change of 20%, against a bar of 13% and 44% for predicting no change", "least_change_taken_as_resolved": "22%"}, "refractive index": {"bar": "missed, with an error in a change of 11%, against a bar of 3.5% and 22% for predicting no change", "least_change_taken_as_resolved": "13%"}, "mean bond length": {"bar": "missed, with an error in a change of 2.7% among films, against a bar of 2% and 22% for predicting no change", "least_change_taken_as_resolved": "4%"}, "mean coordination number": {"bar": "missed, with an error in a change of 13% (15% among films), against a bar of 10% and 69% for predicting no change", "least_change_taken_as_resolved": "17%"}}, "failed": {"Tauc gap, between like materials": "an error in a change of 29%, against a bar of 9% and 24% for predicting no change"}}, "atoms_in_the_cell": {"As": 12, "Se": 88}, "density_g_per_cm3": 4.23, "youngs_modulus_gpa": 11.905, "mean_coordination": 2.12, "mean_bond_length_angstrom": 2.379, "formation_energy_ev_per_atom": 0.055, "bulk_modulus_gpa": 10.997, "shear_modulus_gpa": 4.511, "failures": [], "structure_from_the_learned_potential": {"cubic_cell_side_angstrom": 14.521, "positions_angstrom": {"As": [[0.795, 6.143, 2.545], [6.957, 0.325, 7.212], [3.726, 13.833, 6.356], [9.818, 9.142, 0.094], [9.99, 5.37, 11.905], [11.49, 10.635, 4.262], [5.581, 1.543, 12.094], [10.768, 13.469, 10.899], [3.77, 12.38, 12.291], [11.175, 8.471, 7.435], [13.566, 13.049, 2.751], [11.908, 2.701, 12.718]], "Se": [[10.851, 3.244, 3.422], [1.505, 13.198, 12.494], [9.392, 9.464, 3.736], [6.602, 11.365, 5.881], [7.365, 9.859, 12.773], [3.43, 10.305, 11.062], [12.783, 0.398, 10.993], [7.231, 13.303, 14.114], [9.316, 0.766, 11.78], [1.503, 5.941, 7.103], [2.223, 9.084, 3.767], [11.468, 5.344, 6.394], [9.14, 0.342, 8.311], [8.252, 5.239, 2.777], [0.233, 11.224, 12.525], [1.66, 14.07, 5.078], [4.07, 8.104, 13.091], [11.606, 7.23, 9.458], [9.146, 0.279, 14.051], [3.219, 12.393, 8.244], [8.04, 7.815, 13.695], [7.567, 0.316, 4.898], [13.672, 14.135, 0.608], [7.287, 13.043, 10.449], [6.224, 6.572, 5.507], [12.902, 8.663, 4.376], [10.285, 4.093, 13.938], [4.035, 7.209, 8.789], [4.713, 4.613, 14.034], [11.396, 10.148, 11.979], [8.478, 10.067, 10.643], [2.397, 13.669, 2.865], [1.061, 11.812, 2.31], [4.344, 2.787, 6.685], [5.785, 7.481, 10.329], [12.208, 6.77, 14.262], [6.647, 6.886, 3.219], [6.981, 4.028, 14.153], [1.963, 2.471, 10.868], [1.128, 10.344, 10.546], [14.136, 3.171, 13.765], [10.913, 7.575, 1.543], [3.198, 1.129, 7.876], [14.014, 8.288, 14.297], [1.04, 2.73, 5.235], [2.396, 10.378, 7.376], [9.208, 5.149, 6.917], [2.804, 3.291, 3.775], [2.865, 9.523, 14.491], [5.515, 0.06, 10.164], [10.783, 12.253, 12.984], [8.318, 12.598, 4.835], [11.771, 4.148, 10.804], [1.28, 6.853, 0.275], [13.425, 8.773, 6.669], [4.189, 8.862, 7.093], [11.459, 0.465, 5.414], [7.52, 6.068, 9.485], [4.274, 9.932, 2.956], [6.261, 13.844, 1.59], [4.225, 3.079, 10.774], [4.896, 1.238, 1.111], [14.495, 13.944, 9.676], [0.074, 4.848, 5.593], [2.718, 6.798, 3.89], [6.577, 2.676, 7.44], [12.954, 2.624, 2.514], [4.787, 11.715, 4.429], [1.657, 3.987, 1.858], [3.811, 0.833, 13.619], [0.483, 5.499, 9.175], [7.943, 4.324, 11.013], [10.544, 1.788, 7.127], [12.626, 13.361, 6.586], [13.924, 7.468, 9.862], [8.618, 10.449, 1.762], [8.211, 7.297, 6.508], [4.615, 6.71, 0.467], [11.47, 5.409, 4.043], [11.983, 11.398, 2.051], [7.114, 3.394, 1.916], [12.38, 10.888, 9.959], [6.607, 10.903, 9.53], [4.194, 11.479, 14.481], [14.316, 0.248, 7.508], [0.937, 4.195, 12.179], [11.911, 1.081, 1.027], [10.696, 10.676, 8.322]]}}, "structure_relaxed_by_dft": {"cubic_cell_side_angstrom": 14.551, "positions_angstrom": {"As": [[0.729, 6.097, 2.5], [6.951, 0.309, 7.254], [3.712, 13.86, 6.374], [9.868, 9.148, 0.032], [9.81, 5.237, 11.883], [11.89, 10.555, 3.974], [5.635, 1.533, 12.212], [10.8, 13.618, 10.95], [3.821, 12.35, 12.26], [11.284, 8.606, 7.462], [13.598, 12.926, 2.482], [11.811, 2.621, 12.728]], "Se": [[10.756, 3.503, 3.253], [1.587, 13.253, 12.468], [9.762, 9.348, 3.679], [6.651, 11.204, 5.911], [7.319, 9.865, 12.728], [3.401, 10.308, 11.028], [12.885, 0.382, 11.23], [7.391, 13.249, 14.227], [9.151, 0.755, 11.73], [1.417, 5.927, 7.104], [2.235, 9.028, 3.734], [11.504, 5.371, 6.369], [9.084, 0.307, 8.412], [8.247, 5.544, 2.673], [0.273, 11.305, 12.575], [1.595, 13.921, 5.184], [4.122, 7.974, 13.227], [11.6, 7.334, 9.502], [8.939, 0.557, 14.056], [3.362, 12.397, 8.315], [7.994, 7.88, 13.727], [7.63, 0.14, 4.954], [13.736, 14.337, 0.531], [7.23, 13.028, 10.571], [6.266, 6.632, 5.638], [13.133, 8.528, 4.478], [10.192, 4.032, 13.951], [3.99, 7.239, 8.78], [4.578, 4.556, 14.513], [11.397, 10.259, 12.013], [8.435, 10.082, 10.587], [2.394, 13.842, 2.961], [1.224, 11.967, 2.169], [4.376, 2.777, 6.641], [5.77, 7.477, 10.281], [12.276, 6.833, 13.881], [6.541, 7.012, 3.327], [6.863, 4.019, 14.284], [2.024, 2.408, 10.938], [1.066, 10.397, 10.588], [14.043, 3.115, 13.747], [11.115, 7.506, 1.279], [3.264, 1.151, 7.886], [14.192, 8.175, 14.005], [1.056, 2.683, 5.25], [2.434, 10.436, 7.423], [9.24, 5.264, 6.868], [2.771, 3.234, 3.698], [2.853, 9.501, 14.452], [5.531, 0.118, 10.231], [10.689, 12.351, 12.986], [8.392, 12.46, 4.928], [11.622, 4.052, 10.79], [1.291, 6.683, 0.217], [13.567, 8.856, 6.756], [4.159, 8.868, 7.053], [11.424, 1.365, 5.677], [7.462, 5.992, 9.464], [4.282, 9.874, 2.884], [6.385, 13.714, 1.675], [4.262, 3.139, 10.97], [5.063, 1.135, 1.243], [14.434, 14.002, 9.672], [0.062, 4.782, 5.57], [2.621, 6.73, 3.955], [6.661, 2.679, 7.284], [12.783, 2.313, 2.861], [4.835, 11.559, 4.442], [1.532, 3.893, 1.837], [3.906, 0.798, 13.812], [0.382, 5.423, 9.168], [7.748, 4.197, 10.963], [10.287, 2.145, 7.631], [12.56, 14.064, 6.459], [13.922, 7.416, 9.898], [8.805, 10.408, 1.847], [8.248, 7.45, 6.562], [4.647, 6.745, 0.678], [11.571, 5.559, 4.003], [12.53, 10.902, 1.701], [7.312, 3.51, 1.99], [12.458, 11.042, 10.034], [6.522, 10.914, 9.549], [4.229, 11.402, 14.458], [14.321, 0.571, 7.66], [0.829, 4.107, 12.141], [11.842, 1.066, 1.021], [10.85, 10.835, 8.338]]}}, "run_times": ["melt and quench on a learned NEP in LAMMPS, and an anneal on PET-MAD-S 1.6, 6 runs (100 atoms): 654 to 970 s each on 4 vCPUs (AMD EPYC, Intel Xeon).", "r²SCAN+rVV10 relaxation in VASP, 6 runs (100 atoms): 592 to 973 s each on 16 vCPUs (Intel Xeon).", "r²SCAN response to a field in VASP, with no result, 2 runs: 60 to 95 s each on 16 vCPUs (AMD EPYC).", "r²SCAN+rVV10 elastic constants in VASP, 6 runs (100 atoms): 674 to 1,179 s each on 16 vCPUs (AMD EPYC, Intel Xeon).", "HSE06 levels in VASP, 4 runs (100 atoms): 171 to 1,158 s each on 16 vCPUs (AMD EPYC, Intel Xeon).", "r²SCAN optical spectrum in VASP, 4 runs (100 atoms): 440 to 683 s each on 16 vCPUs (Intel Xeon).", "r²SCAN response to a field in VASP, 2 runs (100 atoms): 1,107 to 1,236 s each on 16 vCPUs (Intel Xeon).", "r²SCAN+rVV10 force constants in VASP, 2 runs (100 atoms): 375 to 419 s each on 16 vCPUs (Intel Xeon)."]}